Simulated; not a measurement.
{"formula": "BiSbP", "space_group": "P-1", "property": "optical response and colour of a metal", "method": {"name": "r²SCAN+rVV10", "program": "dft", "known_error": "In our tests on 21 metals, its reflectance near 633 nm missed the measured one by 4 percentage points in the median, but by 19 to 28 in copper, TiN and AuAl₂, and in an earlier test by 38 in VN."}, "notes": ["The spectrum is that of independent particles, without local fields or spin–orbit coupling. The free electrons' damping isn't calculated, but taken as 0.1 eV. The transitions between bands are smeared by 0.1 eV, and their lifetimes, which would smooth peaks and dips, are left out.", "A reflectance is a flat surface's at normal incidence, and the colour is that of its mirror reflection in daylight. They and ε are means over polarisations. The film is free-standing and has that mean ε, and the sunlight is AM1.5G. The sphere is far smaller than the wavelength, and a value for a range is a mean over photon energy.", "Local fields would change ε most for light polarised perpendicular to its layers.", "The lowest plasmon is taken as the first energy at which ε₁ rises through zero with an ε₂ under 2, or under 5 if that zero is sharp. The strongest peak of energy loss can lie far higher. Over 8 eV ε₁ often grazes zero, so the plasmon can be many eV wide, and another zero could have counted. Its energy hasn't been tested against measurement."], "values": {"unscreened_plasma_energy_of_free_electrons_eV": 2.87, "least_unscreened_plasma_energy_over_polarisations_eV": 1.84, "polarisation_of_plasmon_and_onset": "in the direction in which the crystal conducts best", "lowest_plasmon_eV": 15.85, "interband_onset_eV": null, "reflectance_percent": {"450 nm": 61, "550 nm": 61, "633 nm": 58, "650 nm": 58}, "permittivity_at_633_nm": {"ε1": 6.8, "ε2": 28}, "interband_ε2": {"0.5 eV": 51, "0.75 eV": 34, "1 eV": 29, "1.25 eV": 31, "1.5 eV": 31, "2 eV": 28, "3 eV": 20, "5 eV": 6.6}, "colour_CIELAB": {"L*": 82, "a*": -2, "b*": -1, "C*": 2}, "sunlight_absorbed_by_an_opaque_piece_percent": 41, "daylight_through_a_10_nm_film_percent": 15, "width_of_hyperbolic_range_eV": 0.0, "absorption_of_a_small_sphere_in_water_um2_per_um3": {"400 to 700 nm": 11, "700 to 1350 nm": 3.3}, "mean_interband_ε2_from_800_to_2500_nm": 33}, "structure": {"cell": {"a": 4.489, "b": 6.371, "c": 6.969, "alpha": 110.81, "beta": 103.24, "gamma": 101.68}, "sites": [["Bi", "2i", 0.1259, 0.4218, 0.3081], ["Sb", "2i", 0.2017, 0.9095, 0.3183], ["P", "2i", 0.4579, 0.8295, 0.0124]], "relaxed_in": "r²SCAN+rVV10", "starting_structure": "a calculated one from the Alexandria database"}, "ground_state": {"method": "r²SCAN+rVV10", "program": "dft", "energy_above_hull_meV_per_atom": 93, "magnetic_order": "none"}, "notes_on_the_results": {"notes": ["The free electrons' plasma energy is 2.87 eV (3.8 nearly perpendicular to the ac plane, 2.6 at 48° from c and 1.8 at 35° from a). The plasmon is given for light polarised in the direction in which the crystal conducts best. That polarisation's ε₁ first rises through zero at 1.08 eV, but with an ε₂ of 40 that is too damped to count as a plasmon. The lowest zero that is sharp, or has little loss, is the plasmon at 15.85 eV.", "For light polarised in the direction in which the crystal conducts best, the ε₂ of the transitions between bands is already over 1 at 0.3 eV, the lowest energy that is looked at, so no onset is given. A clear window, in which it stays under 1 just above the plasmon, is looked for only where the plasmon lies under 5 eV.", "At 633 nm, by axis, ε is −7.8 + 27i at 18° from b, 8.7 + 29i at 43° from c and 19 + 27i at 27° from a. Depending on the polarisation, the reflectance runs from 53 to 64%, a contrast of 11 points.", "The absorption of a small sphere of it in water has no strong, clear peak between 0.5 and 5 eV, but rises to 77 μm² per μm³ by 5 eV. The sphere's plasmon needs ε₁ near −3.5 and a small ε₂.", "From 1.32 eV to 2.85 eV, ε₁ is negative for one polarisation and positive for another, and that is the widest of several such stretches. But to count as hyperbolic it has to be larger in size than ε₂ in both, and no such range is 0.05 eV wide. Within that stretch it comes nearest at 2.23 eV, where ε is −12 + 24i at 17° from b and 15 + 31i at 23° from a.", "The remaining notes are on the crystal's structure and ground state.", "Spin–orbit coupling takes the ground state's density of states at the Fermi level from 0.17 to 0.13 per eV per atom."]}, "run_times": {"this_property": ["r²SCAN+rVV10 single point with independent-particle optics (6 atoms, 360 k-points, 180-point k-mesh for the optics, 84 bands, k·p interpolation between the k-points): 28 s on 16 vCPUs (AMD EPYC)."]}}